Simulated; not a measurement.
{"formula": "Y2Sc", "space_group": "Cm", "property": "magnetic ground state among collinear orders", "method": {"name": "r²SCAN", "program": "dft", "known_error": "On metals with no moment on V to Ni or in an f shell in our tests, it told rightly whether a magnet has a net moment or is an antiferromagnet in 4 of 7, gave moments to 7 of 18 that have no magnetic order, and made weak magnets' moments several times too large. Its competing phases and elements may have used any of our builds. Put on one zero, their energies agreed within 0.13 meV per atom in nine of ten, but about one magnetic run in fifty ended in another state."}, "notes": ["The moments are spins alone, and a site's is that within a sphere whose radius is about 0.4 of its atom's shortest bond.", "A label such as Y1 counts that element's sites, in the structure's order.", "r²SCAN can give a metal moments that are too large, or that the real one lacks, and can choose the wrong order."], "caution": "Some of these results are doubtful; see the notes after them.", "structure": {"cell": {"a": 12.925, "b": 3.537, "c": 8.35, "beta": 104.79}, "sites": [["Y", "2a", 0, 0, 0], ["Y", "2a", 0.0517, 0, 0.6049], ["Y", "2a", 0.3276, 0, 0.6683], ["Y", "2a", 0.669, 0, 0.3257], ["Sc", "2a", 0.3862, 0, 0.2703], ["Sc", "2a", 0.7246, 0, 0.9495]], "relaxed_in": "r²SCAN", "starting_structure": "a calculated one from the Alexandria database"}, "values": {"magnetic_order": "ferromagnetic", "kind_of_order_is_decided_in_this_method": false, "net_moment_μB_per_formula_unit": 2.06, "magnetisation_T": 0.26, "site_moments_μB": {"Y1": 0.34, "Y2": 0.36, "Y3": 0.34, "Y4": 0.34, "Sc1": 0.55, "Sc2": 0.54}, "spin_polarisation_at_fermi_level_percent": -3, "list_of_orders": [{"order": "parallel spins", "energy_meV_per_magnetic_atom": 0}, {"order": "spins opposed in none of the Sc2–Y4 pairs at 3.40 Å, all of the Sc1–Sc2 pairs at 3.44 Å, all of the Sc1–Y4 pairs at 3.45 Å and none of the Sc2–Y4 pairs at 5.07 Å (0.3 μB on only 3/4 of the Y and 0.3 μB on Sc)", "energy_meV_per_magnetic_atom": 6.3}, {"order": "spins opposed in all of the Sc1–Sc2 pairs at 3.44 Å and none of the Sc2–Y3 pairs at 3.46 Å (0.3 μB on only 3/4 of the Y and 0.3 μB on Sc)", "energy_meV_per_magnetic_atom": 6.8}, {"order": "spins opposed in all of the Sc2–Y4 pairs at 3.40 Å, none of the Sc1–Sc2 pairs at 3.44 Å, all of the Sc1–Y4 pairs at 3.45 Å, none of the Sc2–Y3 pairs at 3.46 Å and none of the Sc2–Y4 pairs at 5.07 Å (0.3 μB on Sc)", "energy_meV_per_magnetic_atom": 7.0}]}, "ground_state": {"method": "r²SCAN", "program": "dft", "energy_above_hull_meV_per_atom": 45}, "notes_on_the_results": {"notes": ["By their coarse meshes of k-points, the list's energies can be several meV off.", "The polarisation is averaged over about 0.1 eV, and is negative since it favours the minority spin.", "Another structure of this formula, one from Alexandria in space group C2/m, lies 12 meV per atom below the crystal.", "The magnetic order is undecided, since the lowest states are too close to rank with confidence. One of them has opposed spins and no net moment, and the values are for another.", "This is the lowest state found from 45 collinear starts. The list's distances and energies, per Y or Sc atom, are from rougher runs with fewer k-points, on the structure relaxed from parallel spins. With the two compared states relaxed and with the full k-points, the best other state (spins opposed in all of the Sc2–Y4 pairs at 3.40 Å, all of Sc1–Sc2 at 3.44 Å, none of Sc1–Y4 at 3.45 Å, none of Sc2–Y3 at 3.46 Å and all of Sc2–Y4 at 5.07 Å) lies 1.9 meV per Y or Sc atom higher. The list leaves out further states, from +7.1 up."]}}